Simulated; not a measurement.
{"material": "amorphous SiO₂/largely crystalline HfO₂ with an oxide layer of 75% La and 25% Ba", "family": "dipole layers between amorphous silica and largely crystalline hafnia", "design": {"dopant": "La", "codopant": "Ba", "share": 25}, "added_cations_1e14_per_cm2": {"Ba": 1.81, "La": 5.44}, "method": "Learned potentials made this structure. NEP89 quenched the two films, and PET-MAD relaxed them, and then, with every mass set to 25 u, melted the middle of the stack at 5000 K, held it at 3200 K for 4.5 ps, cooled it to 1400 K in 9 ps and then to 100 K, and relaxed it. r²SCAN at 500 eV (PAW, Γ point, dipole correction) then relaxed it for up to 12 steps, towards 0.12 eV/Å. Atoms tagged 0 stayed where the potentials put them, and those tagged 2 moved as one body. The undoped stacks' and crystalline oxides' values were calculated beforehand in the DFT code, with the same PAW files. A threshold shift is the vacuum step of a blank, which is the same stack with a layer of HfO₂, less this stack's.", "check_against_measurements": "This method missed its check: for six elements, differences between mean shifts were 0.32 V off, where 0.25 was allowed and predicting no change gives 0.44. That supports a large change's direction, and not its size. The other quantities are unchecked. No measured shift was compared for Ba.", "limits": "There is no silicon channel, gate metal or fixed charge, and the layer was put at the interface by hand. The potentials have no explicit long-range electrostatics. PET-MAD's energies favour large dipoles more than r²SCAN's do, so it probably exaggerates differences between layers. The slab's free faces can set its gap. The melt's height is fixed by an assumed volume for each oxide, which the added thickness mostly repeats.", "note": "This is one small glass. Its step scatters from glass to glass by 0.6 to 1.2 V, depending on the layer, so only the mean of many is a prediction. A state's shares are as the DFT code divides it among the atoms, and another division would give other shares.", "zero_of_the_shifts": "The blank only adds HfO₂ to HfO₂, which should shift nothing, yet its vacuum step lies 0.26 ± 0.05 V from that of the stack with no layer, for an unknown cause. So the zero of these shifts is unsure by about that much, and those from the blank were mostly more negative than the measured ones.", "threshold_shift_of_all_cells_V": {"mean": -0.888, "standard_error": 0.074, "cells": 128, "mean_from_the_stack_with_no_layer": -0.624}, "r2SCAN": {"vacuum_step_hafnia_less_silica_eV": -0.562, "slab_gap_eV": 4.407, "highest_filled_state_shares": {"Si": 0.0, "O": 0.91, "Hf": 0.03, "La": 0.05, "Ba": 0.01}, "lowest_empty_state_shares": {"Si": 0.04, "O": 0.53, "Hf": 0.04, "La": 0.35, "Ba": 0.03}, "threshold_shift_V": -0.965, "largest_force_left_eV_per_angstrom": 0.11, "dopants": {"Ba": {"effective_coordination_number": 5.12, "oxygen_bond_angstrom": 2.701, "share_of_its_oxygens_on_Si": 0.27, "share_of_its_oxygens_on_Hf": 0.55}, "La": {"effective_coordination_number": 4.6, "oxygen_bond_angstrom": 2.378, "share_of_its_oxygens_on_Si": 0.46, "share_of_its_oxygens_on_Hf": 0.46}}, "Si_O_Si_bridges": 44, "oxygens_on_one_Si": 8, "O_O_bonds": 0}, "structure_from_the_learned_potentials": {"cell_angstrom": [10.5, 10.5, 30.0], "elements": "Si Si O O Si O Si O Si Si O O O O O O Si O O Si O O Si O O O O O Si O O O O Si O O Si Si O O Si O Si Si O O Si Si O O O O O O Si O O O O O O O Si O O Si O Si Si O O Si O O O Hf Hf O Hf Hf O Hf Hf O O O O O O Hf O O O O O O O O O Hf Hf O O O Hf Hf O O O Hf O O O O Hf O Hf O O Hf Hf O Hf Hf Hf Hf O O O O O Hf O Hf O O O O O Hf O O O Hf La O La O O O O O Ba La La O La O O Ba La O O", "tags": "1010111100011110001000011011000000011001111000111010100111000110000100011122122211121221221112212221211211121222212111221211212111222211212111221111111111111111111", "positions_angstrom": [[1.187, 5.379, 13.492], [3.743, 7.962, 6.394], [9.38, 8.918, 10.803], [6.683, 7.696, 8.289], [9.996, 5.057, 10.96], [1.221, 7.851, 9.72], [5.899, 7.581, 12.023], [2.704, 5.624, 9.426], [7.82, 4.75, 7.447], [2.595, 2.684, 7.723], [5.491, 1.182, 6.56], [2.628, 10.305, 12.214], [7.241, 4.659, 14.543], [4.559, 8.448, 11.948], [6.89, 9.78, 10.058], [7.615, 5.301, 8.965], [2.109, 6.927, 8.703], [10.08, 1.79, 8.559], [6.146, 6.697, 10.706], [6.416, 6.373, 9.173], [4.412, 10.348, 8.522], [3.906, 3.559, 8.042], [4.159, 0.345, 6.986], [8.252, 0.425, 12.201], [6.016, 6.514, 13.244], [9.396, 4.462, 7.283], [3.069, 2.355, 12.169], [4.861, 0.421, 11.098], [6.806, 7.455, 6.677], [1.114, 6.364, 7.571], [6.284, 1.548, 9.056], [2.072, 2.208, 9.159], [2.573, 7.153, 5.541], [4.028, 4.717, 9.163], [5.128, 5.672, 8.51], [0.221, 3.88, 10.095], [10.082, 7.875, 9.763], [6.64, 1.864, 7.491], [7.368, 5.939, 6.421], [2.593, 4.731, 12.943], [1.896, 1.243, 12.332], [0.008, 4.446, 14.153], [7.974, 9.645, 11.293], [9.496, 8.738, 6.749], [3.752, 9.564, 6.094], [1.523, 3.654, 7.05], [4.255, 10.045, 12.358], [0.578, 2.337, 9.732], [4.262, 4.173, 10.696], [0.493, 5.216, 5.354], [8.802, 4.407, 11.807], [6.892, 3.44, 7.214], [1.461, 6.679, 14.388], [9.544, 8.254, 8.31], [1.056, 6.641, 5.979], [9.577, 6.379, 10.116], [7.27, 8.457, 12.265], [0.672, 1.542, 11.181], [3.296, 7.754, 7.958], [2.926, 1.389, 6.832], [8.011, 1.134, 7.094], [1.054, 1.358, 13.693], [3.732, 3.83, 12.213], [10.473, 7.84, 5.796], [5.292, 7.533, 6.061], [9.605, 1.288, 7.065], [10.063, 10.273, 6.684], [5.58, 0.222, 9.675], [0.107, 3.94, 6.346], [7.954, 8.522, 6.207], [10.096, 2.412, 5.957], [5.726, 5.129, 14.15], [6.76, 2.385, 17.039], [2.91, 0.45, 18.925], [1.933, 3.971, 22.829], [8.652, 0.47, 24.211], [1.866, 5.7, 19.065], [4.651, 7.476, 22.636], [3.406, 0.472, 24.221], [6.066, 2.221, 23.111], [7.948, 5.676, 17.351], [1.83, 9.182, 19.062], [6.743, 2.195, 19.043], [9.903, 3.974, 22.625], [3.011, 3.88, 18.939], [9.902, 0.473, 22.629], [4.702, 2.225, 24.587], [0.46, 7.395, 18.963], [4.651, 0.476, 22.633], [0.819, 5.722, 23.111], [2.063, 5.636, 17.075], [5.666, 4.104, 18.925], [8.291, 7.52, 19.093], [9.9, 7.473, 22.626], [1.932, 7.474, 22.831], [3.277, 5.765, 20.595], [9.95, 2.224, 24.585], [7.51, 9.223, 24.635], [7.509, 5.718, 24.64], [9.793, 0.326, 20.517], [6.066, 9.222, 23.113], [8.126, 0.834, 19.576], [0.565, 5.713, 20.956], [2.259, 2.222, 24.646], [9.691, 7.443, 20.56], [1.769, 2.201, 19.153], [0.298, 2.205, 20.865], [2.26, 9.223, 24.646], [3.259, 9.166, 20.649], [3.404, 7.472, 24.223], [7.181, 0.472, 22.819], [4.652, 3.979, 22.635], [1.931, 0.472, 22.833], [0.611, 9.196, 20.886], [0.819, 2.222, 23.114], [1.801, 2.182, 17.096], [7.078, 5.771, 19.223], [8.524, 5.702, 20.691], [9.951, 9.218, 24.585], [8.655, 7.468, 24.212], [4.373, 3.993, 20.519], [7.508, 2.22, 24.634], [4.319, 0.421, 20.49], [4.438, 7.486, 20.447], [0.818, 9.221, 23.114], [7.123, 9.312, 19.282], [7.182, 3.972, 22.821], [8.264, 3.58, 19.226], [3.202, 2.193, 20.725], [8.696, 8.001, 14.884], [7.178, 7.47, 22.827], [3.404, 3.972, 24.222], [9.95, 5.719, 24.582], [8.654, 3.969, 24.21], [8.576, 9.202, 20.778], [9.176, 1.689, 15.237], [4.701, 5.723, 24.597], [5.841, 7.484, 18.986], [2.258, 5.723, 24.642], [9.771, 4.09, 20.5], [5.775, 2.271, 20.914], [0.375, 0.406, 18.818], [4.703, 9.224, 24.592], [6.064, 5.72, 23.118], [2.962, 7.258, 16.055], [5.78, 9.237, 20.981], [9.348, 7.696, 17.033], [5.044, 3.969, 13.184], [5.647, 0.393, 18.942], [5.792, 5.717, 20.979], [3.071, 7.527, 18.723], [0.454, 5.832, 12.063], [4.102, 3.43, 16.658], [0.725, 0.641, 16.059], [8.54, 3.674, 16.542], [7.882, 9.444, 17.408], [8.657, 6.395, 13.467], [4.856, 10.31, 13.795], [1.459, 9.054, 16.956], [7.109, 10.328, 15.109], [9.396, 2.362, 13.07], [0.478, 4.042, 18.928], [4.73, 5.545, 15.33]]}, "structure_after_r2SCAN": {"cell_angstrom": [10.5, 10.5, 30.0], "elements": "Si Si O O Si O Si O Si Si O O O O O O Si O O Si O O Si O O O O O Si O O O O Si O O Si Si O O Si O Si Si O O Si Si O O O O O O Si O O O O O O O Si O O Si O Si Si O O Si O O O Hf Hf O Hf Hf O Hf Hf O O O O O O Hf O O O O O O O O O Hf Hf O O O Hf Hf O O O Hf O O O O Hf O Hf O O Hf Hf O Hf Hf Hf Hf O O O O O Hf O Hf O O O O O Hf O O O Hf La O La O O O O O Ba La La O La O O Ba La O O", "tags": "1010111100011110001000011011000000011001111000111010100111000110000100011122122211121221221112212221211211121222212111221211212111222211212111221111111111111111111", "positions_angstrom": [[1.137, 5.316, 13.413], [3.743, 7.962, 6.394], [9.337, 8.876, 10.813], [6.683, 7.696, 8.289], [10.003, 5.029, 10.855], [1.217, 7.856, 9.712], [5.816, 7.561, 12.0], [2.711, 5.63, 9.423], [7.82, 4.75, 7.447], [2.595, 2.684, 7.723], [5.491, 1.182, 6.56], [2.54, 10.247, 12.012], [7.252, 4.618, 14.357], [4.466, 8.4, 11.85], [6.888, 9.756, 9.983], [7.615, 5.301, 8.965], [2.109, 6.927, 8.703], [10.08, 1.79, 8.559], [6.158, 6.667, 10.708], [6.416, 6.373, 9.173], [4.412, 10.348, 8.522], [3.906, 3.559, 8.042], [4.159, 0.345, 6.986], [8.182, 0.414, 12.125], [5.896, 6.498, 13.217], [9.396, 4.462, 7.283], [3.044, 2.282, 12.127], [4.872, 0.386, 11.086], [6.806, 7.455, 6.677], [1.114, 6.364, 7.571], [6.284, 1.548, 9.056], [2.072, 2.208, 9.159], [2.573, 7.153, 5.541], [4.028, 4.717, 9.163], [5.128, 5.672, 8.51], [0.264, 3.915, 9.961], [10.078, 7.874, 9.763], [6.64, 1.864, 7.491], [7.368, 5.939, 6.421], [2.547, 4.642, 12.903], [1.847, 1.188, 12.244], [-0.04, 4.378, 14.051], [7.921, 9.612, 11.257], [9.496, 8.738, 6.749], [3.752, 9.564, 6.094], [1.523, 3.654, 7.05], [4.149, 9.991, 12.268], [0.579, 2.357, 9.7], [4.243, 4.134, 10.676], [0.493, 5.216, 5.354], [8.803, 4.334, 11.643], [6.892, 3.44, 7.214], [1.421, 6.632, 14.262], [9.544, 8.254, 8.31], [1.056, 6.641, 5.979], [9.564, 6.378, 10.07], [7.158, 8.474, 12.228], [0.621, 1.559, 11.128], [3.296, 7.754, 7.958], [2.926, 1.389, 6.832], [8.011, 1.134, 7.094], [1.002, 1.26, 13.598], [3.699, 3.762, 12.179], [10.473, 7.84, 5.796], [5.292, 7.533, 6.061], [9.605, 1.288, 7.065], [10.063, 10.273, 6.684], [5.584, 0.213, 9.663], [0.107, 3.94, 6.346], [7.954, 8.522, 6.207], [10.096, 2.412, 5.957], [5.712, 5.07, 14.096], [6.665, 2.103, 16.718], [2.643, 0.175, 18.639], [1.654, 3.68, 22.522], [8.373, 0.179, 23.903], [1.611, 5.404, 18.77], [4.372, 7.185, 22.328], [3.127, 0.181, 23.913], [5.788, 1.931, 22.803], [7.79, 5.425, 17.117], [1.562, 8.913, 18.822], [6.466, 1.917, 18.687], [9.624, 3.683, 22.317], [2.704, 3.572, 18.687], [9.623, 0.182, 22.321], [4.423, 1.934, 24.279], [0.188, 7.1, 18.666], [4.372, 0.185, 22.325], [0.54, 5.431, 22.803], [1.988, 5.323, 16.813], [5.38, 3.808, 18.594], [7.976, 7.268, 18.846], [9.622, 7.182, 22.318], [1.653, 7.183, 22.523], [3.013, 5.472, 20.291], [9.671, 1.934, 24.277], [7.231, 8.932, 24.327], [7.23, 5.427, 24.332], [9.506, 0.052, 20.22], [5.788, 8.931, 22.805], [7.84, 0.562, 19.3], [0.297, 5.419, 20.652], [1.98, 1.932, 24.338], [9.411, 7.158, 20.264], [1.495, 1.898, 18.879], [0.024, 1.934, 20.544], [1.981, 8.932, 24.338], [2.996, 8.894, 20.372], [3.125, 7.181, 23.915], [6.902, 0.181, 22.512], [4.373, 3.689, 22.328], [1.652, 0.181, 22.525], [0.332, 8.912, 20.594], [0.54, 1.931, 22.807], [1.481, 1.932, 16.846], [6.798, 5.504, 18.919], [8.253, 5.416, 20.381], [9.672, 8.928, 24.278], [8.376, 7.178, 23.904], [4.111, 3.69, 20.216], [7.229, 1.929, 24.326], [4.062, 0.154, 20.19], [4.17, 7.197, 20.149], [0.539, 8.93, 22.806], [6.857, 9.057, 19.016], [6.903, 3.681, 22.513], [7.984, 3.282, 18.959], [2.924, 1.894, 20.454], [8.726, 7.959, 14.625], [6.899, 7.179, 22.519], [3.125, 3.681, 23.914], [9.671, 5.429, 24.274], [8.376, 3.679, 23.902], [8.31, 8.932, 20.505], [9.065, 1.539, 15.057], [4.422, 5.432, 24.289], [5.538, 7.19, 18.659], [1.979, 5.432, 24.334], [9.502, 3.819, 20.198], [5.496, 1.978, 20.599], [0.099, 0.097, 18.523], [4.424, 8.934, 24.284], [5.785, 5.429, 22.81], [2.903, 7.095, 15.962], [5.511, 8.951, 20.672], [9.1, 7.48, 16.793], [4.995, 3.899, 13.159], [5.368, 0.116, 18.609], [5.523, 5.43, 20.666], [2.792, 7.252, 18.477], [0.45, 5.771, 11.97], [3.721, 3.275, 16.321], [0.517, 0.308, 15.803], [8.58, 3.429, 16.485], [7.624, 9.2, 17.152], [8.596, 6.336, 13.266], [4.65, 10.256, 13.735], [1.276, 8.782, 16.723], [6.932, 10.376, 14.994], [9.333, 2.331, 12.956], [0.138, 3.806, 18.557], [4.736, 5.444, 15.304]]}, "run_times": ["melt and quench of 2 cells with the learned potential PET-MAD, 64 runs (163 atoms): 2,052 to 6,384 s each on 4 vCPUs (AMD EPYC, Intel Xeon).", "r²SCAN relaxation, 128 runs (163 atoms): 150 to 1,364 s each on 16 vCPUs (AMD EPYC, Intel Xeon).", "HSE06 single point, 4 runs (163 atoms): 572 to 714 s each on 16 vCPUs (AMD EPYC)."]}